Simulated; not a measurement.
{"material": "Fm-3m InTe(111) on P-3m1 PdTe₂(0001)", "family": "joints between two conductors", "design": {"substrate": "PdTe2", "film": "InTe", "fit": 1}, "method": "One abrupt interface between two stoichiometric slabs in vacuum, at 0 K, with the film strained to the substrate. Indices are on the axes of each space group's standard setting. Each crystal was relaxed beforehand in r²SCAN+rVV10 in VASP. The learned potential PET-MAD ranked its faces and endings, and with D3 chose the arrangement, and but for magnetic metals and some other magnets set the film's thinning and inner displacements and each slab's far face, which DFT holds as they are. r²SCAN+rVV10 in our DFT code (PAW, 480 eV, dipole correction) relaxed up to 6 Å on each side of the interface, and the same atoms of each slab alone, for up to three pairs of endings. The values are those of the pair with the highest work of separation less the cost of its two cuts, which is the potential's less what the bare slabs gain in DFT.", "check_against_measurements": {"summary": "The works were compared with published values for 30 pairs. The 6 pairs of solid elements, whose values rest on estimated surface energies, were 0.27 J/m² off (root mean square), but the 24 of a metal on a carbide, nitride or boride, mostly measured as liquid drops and then raised by 28% (the median by which the solid metals' calculated surface energies exceed their liquids' measured surface tensions), were 1.3 J/m² too high on average, and their differences hardly beat predicting none (1.15 against 1.26 J/m²). The work functions of 41 faces, nearly all of elements, were 0.31 eV off, and 0.11 eV too low on average. Works between other compounds, and the distance, are unchecked. About a fifth of the library was added after this comparison: most of its magnets, ordered alloys and semimetals, every crystal of over 24 atoms, and those with Pr, Nd or a noble gas.", "properties": {"work of separation": {"bar": "missed, with an error in a change of 1.18 J/m², against a bar of 0.45 and 1.44 for predicting no change", "least_change_taken_as_resolved": "1.45 J/m²"}, "contact potential": {"bar": "missed, with an error in a change of 0.41 eV, against a bar of 0.30 and 0.82 for predicting no change", "least_change_taken_as_resolved": "0.45 eV"}}}, "warnings": ["Nothing tests how far the two crystals would react in time, or whether this interface could be grown. Other faces, endings or oxygen contents can give very different values."], "substrate": {"formula": "PdTe2", "space_group": "P-3m1", "lattice_lengths_A": [4.056, 4.056, 5.169], "face": "(0001)", "cells_in_the_ending": 1, "outer_planes_before_relaxing": "Te, Pd at 1.4 Å, Te at 2.7 Å", "on_the_relaxed_bare_face": "each element's outermost atom lies at a depth of 0.0 Å for Te and 1.4 Å for Pd", "bare_work_function_eV": 4.88}, "film": {"formula": "InTe", "space_group": "Fm-3m", "lattice_lengths_A": [6.197, 6.197, 6.197], "face": "(111)", "cells_in_the_ending": 1, "outer_planes_before_relaxing": "In, Te at 1.8 Å", "on_the_relaxed_bare_face": "each element's outermost atom lies at a depth of 0.0 Å for In and 1.7 Å for Te", "note": "The lattice lengths are the unstrained crystal's, and the bare levels the strained film's.", "bare_work_function_eV": 4.18}, "fit": "7 cells of InTe(111) on 9 of PdTe₂(0001), with [12-3] along [11-20], in 128.2 Å² and 137 atoms; the film is strained by +4.9% and +4.9% in the plane and −5.4% along its normal", "values": {"work_of_separation_J_per_m2": 0.76, "shortest_distance_across_A": 2.87, "contact_potential_eV": -0.7}, "standard_errors": {}, "definitions": {"work_of_separation_J_per_m2": "The energy to part the interface into two relaxed slabs, with the film still strained.", "shortest_distance_across_A": "The shortest distance between an atom of the substrate and one of the film.", "contact_potential_eV": "The film's work function less the substrate's, on the bare faces that join."}, "search": ["the learned potential PET-MAD, with D3's dispersion, relaxed 32 placings of 2 pairs of endings, and has a work of separation of 0.69 J/m² for this one", "PdTe₂ ends, before relaxing and in one cell of its face, in Te, Pd at 1.4 Å, Te at 2.7 Å", "InTe ends, before relaxing and in one cell of its face, in In, Te at 1.8 Å"], "other_endings": ["in the same DFT with InTe ending in Te, In at 1.8 Å, which ranks 0.48 J/m² behind: contact potential −0.74 eV and work of separation 0.22 J/m², with a bare work function of 4.14 eV for InTe and Te–Te nearest across (its joined cell's furthest atom, of Te, moved 0.27 Å; less sure, for a rearranged bare slab)"], "bonding": "shortest distance across 2.87 Å (In–Te, the film's atom first); contacts within 1.17 times their covalent radii and 0.7 Å of both atoms' shortest: In–Te 9.4 per nm² at 2.87–3.17 Å", "structure": {"cell_A": [[12.167, 0.0, 0.0], [-6.084, 10.537, 0.0], [0.0, 0.0, 40.32]], "symbols": "Te Pd Te Te Pd Te Te Pd Te Te Pd Te Te Pd Te Te Pd Te Te Pd Te Te Pd Te Te Pd Te Te Pd Te Te Pd Te Te Pd Te Te Pd Te Te Pd Te Te Pd Te Te Pd Te Te Pd Te Te Pd Te Te Pd Te Te Pd Te Te Pd Te Te Pd Te Te Pd Te Te Pd Te Te Pd Te Te Pd Te Te Pd Te Te In Te In Te In Te In Te In Te In Te In Te In Te In Te In Te In Te In Te In Te In Te In Te In Te In Te In Te In Te In Te In Te In Te In Te In Te In Te In Te In Te In", "substrate_atoms": 81, "positions_from_the_learned_potential_A": [[2.03, 1.17, 6.57], [6.08, 10.54, 7.94], [-0.0, 2.34, 9.28], [2.03, 1.17, 11.74], [0.0, 0.0, 13.11], [0.0, 2.34, 14.48], [2.02, 1.15, 16.88], [12.11, 0.01, 18.22], [-0.02, 2.3, 19.64], [-0.0, 4.68, 6.57], [10.14, 3.51, 7.94], [-2.03, 5.85, 9.28], [0.0, 4.68, 11.74], [-2.03, 3.51, 13.11], [-2.03, 5.85, 14.48], [0.03, 4.6, 16.85], [-2.02, 3.51, 18.25], [-1.98, 5.85, 19.63], [-2.03, 8.2, 6.57], [8.11, 7.02, 7.94], [-4.06, 9.37, 9.28], [-2.03, 8.2, 11.74], [-4.06, 7.02, 13.11], [-4.06, 9.37, 14.48], [-2.0, 8.19, 16.88], [-4.05, 7.05, 18.23], [-4.07, 9.35, 19.63], [6.08, 1.17, 6.57], [-2.03, 10.54, 7.94], [4.05, 2.34, 9.28], [6.08, 1.17, 11.74], [4.06, -0.0, 13.11], [4.06, 2.34, 14.48], [6.07, 1.19, 16.88], [-2.02, 10.54, 18.3], [4.05, 2.37, 19.63], [4.05, 4.68, 6.57], [2.03, 3.51, 7.94], [2.02, 5.85, 9.28], [4.06, 4.68, 11.74], [2.03, 3.51, 13.11], [2.03, 5.85, 14.48], [4.11, 4.69, 16.83], [2.05, 3.5, 18.23], [2.04, 5.8, 19.66], [2.03, 8.2, 6.57], [-0.0, 7.02, 7.94], [-0.0, 9.37, 9.28], [2.03, 8.2, 11.74], [0.0, 7.02, 13.11], [0.0, 9.37, 14.48], [2.01, 8.14, 16.83], [0.02, 6.96, 18.22], [0.03, 9.36, 19.63], [10.14, 1.17, 6.57], [2.03, 10.54, 7.94], [8.11, 2.34, 9.28], [10.14, 1.17, 11.74], [8.11, -0.0, 13.11], [8.11, 2.34, 14.48], [10.07, 1.18, 16.85], [2.01, 10.53, 18.23], [8.1, 2.38, 19.63], [8.11, 4.68, 6.57], [6.08, 3.51, 7.94], [6.08, 5.85, 9.28], [8.11, 4.68, 11.74], [6.08, 3.51, 13.11], [6.08, 5.85, 14.48], [8.17, 4.74, 16.85], [6.13, 3.56, 18.22], [6.12, 5.88, 19.67], [6.08, 8.2, 6.57], [4.05, 7.02, 7.94], [4.05, 9.37, 9.28], [6.08, 8.2, 11.74], [4.06, 7.02, 13.11], [4.06, 9.37, 14.48], [6.05, 8.23, 16.83], [4.06, 7.02, 18.2], [4.01, 9.38, 19.66], [0.55, 3.0, 33.75], [3.16, 2.5, 32.48], [1.44, 0.52, 30.44], [0.57, 3.02, 28.86], [3.18, 2.52, 27.17], [1.38, 0.5, 25.52], [0.58, 2.99, 23.57], [3.15, 2.5, 22.32], [-2.92, 6.01, 33.75], [-0.31, 5.51, 32.48], [-2.04, 3.53, 30.44], [-2.9, 6.03, 28.86], [-0.3, 5.53, 27.17], [-2.03, 3.52, 25.47], [-2.89, 6.05, 23.56], [-0.1, 5.47, 21.93], [8.38, 1.5, 33.75], [10.98, 0.99, 32.48], [3.18, 9.55, 30.44], [8.39, 1.51, 28.86], [11.0, 1.01, 27.17], [3.16, 9.54, 25.48], [8.36, 1.52, 23.58], [10.85, 0.87, 21.93], [5.77, 9.02, 33.75], [-3.79, 8.52, 32.48], [6.66, 6.54, 30.44], [5.79, 9.04, 28.86], [-3.77, 8.54, 27.17], [6.67, 6.54, 25.48], [5.83, 9.07, 23.59], [-3.76, 8.53, 22.33], [4.9, 4.51, 33.75], [7.51, 4.01, 32.48], [5.79, 2.02, 30.44], [4.92, 4.52, 28.86], [7.52, 4.02, 27.17], [5.81, 2.07, 25.52], [4.91, 4.46, 23.59], [7.47, 4.2, 21.94], [-2.05, 10.53, 33.75], [0.56, 10.03, 32.48], [-1.17, 8.04, 30.44], [4.05, 0.01, 28.86], [0.57, 10.04, 27.17], [-1.13, 7.99, 25.51], [4.05, 0.01, 23.63], [0.57, 10.07, 22.32], [1.42, 7.52, 33.75], [4.03, 7.02, 32.48], [2.31, 5.03, 30.44], [1.44, 7.53, 28.86], [4.05, 7.03, 27.17], [2.32, 5.01, 25.47], [1.39, 7.57, 23.59], [4.05, 7.03, 21.84]], "relaxed_positions_A": [[2.03, 1.17, 6.57], [6.08, 10.54, 7.94], [-0.0, 2.34, 9.28], [2.03, 1.17, 11.74], [0.0, 0.0, 13.11], [0.0, 2.34, 14.48], [2.0, 1.14, 16.89], [12.09, 0.01, 18.25], [-0.01, 2.32, 19.64], [-0.0, 4.68, 6.57], [10.14, 3.51, 7.94], [-2.03, 5.85, 9.28], [0.0, 4.68, 11.74], [-2.03, 3.51, 13.11], [-2.03, 5.85, 14.48], [0.04, 4.61, 16.88], [-2.02, 3.51, 18.26], [-2.01, 5.85, 19.63], [-2.03, 8.2, 6.57], [8.11, 7.02, 7.94], [-4.06, 9.37, 9.28], [-2.03, 8.2, 11.74], [-4.06, 7.02, 13.11], [-4.06, 9.37, 14.48], [-2.0, 8.19, 16.87], [-4.06, 7.06, 18.23], [-4.06, 9.37, 19.62], [6.08, 1.17, 6.57], [-2.03, 10.54, 7.94], [4.05, 2.34, 9.28], [6.08, 1.17, 11.74], [4.06, 0.0, 13.11], [4.06, 2.34, 14.48], [6.07, 1.21, 16.87], [-2.03, 10.54, 18.27], [4.08, 2.35, 19.62], [4.05, 4.68, 6.57], [2.03, 3.51, 7.94], [2.02, 5.85, 9.28], [4.06, 4.68, 11.74], [2.03, 3.51, 13.11], [2.03, 5.85, 14.48], [4.11, 4.69, 16.84], [2.07, 3.49, 18.24], [2.05, 5.78, 19.72], [2.03, 8.2, 6.57], [-0.0, 7.02, 7.94], [-0.0, 9.37, 9.28], [2.03, 8.2, 11.74], [0.0, 7.02, 13.11], [0.0, 9.37, 14.48], [1.99, 8.14, 16.83], [0.02, 6.96, 18.24], [-0.01, 9.35, 19.62], [10.14, 1.17, 6.57], [2.03, 10.54, 7.94], [8.11, 2.34, 9.28], [10.14, 1.17, 11.74], [8.11, 0.0, 13.11], [8.11, 2.34, 14.48], [10.05, 1.17, 16.88], [1.98, 10.52, 18.23], [8.1, 2.37, 19.64], [8.11, 4.68, 6.57], [6.08, 3.51, 7.94], [6.08, 5.85, 9.28], [8.11, 4.68, 11.74], [6.08, 3.51, 13.11], [6.08, 5.85, 14.48], [8.17, 4.75, 16.87], [6.13, 3.57, 18.24], [6.12, 5.91, 19.69], [6.08, 8.2, 6.57], [4.05, 7.02, 7.94], [4.05, 9.37, 9.28], [6.08, 8.2, 11.74], [4.06, 7.02, 13.11], [4.06, 9.37, 14.48], [6.04, 8.24, 16.84], [4.04, 7.02, 18.2], [3.97, 9.37, 19.7], [0.55, 3.0, 33.75], [3.16, 2.5, 32.48], [1.44, 0.51, 30.43], [0.57, 3.02, 28.85], [3.18, 2.51, 27.16], [1.38, 0.48, 25.49], [0.51, 3.01, 23.63], [3.09, 2.52, 22.31], [-2.93, 6.01, 33.75], [-0.32, 5.51, 32.48], [-2.04, 3.52, 30.43], [-2.91, 6.03, 28.85], [-0.3, 5.52, 27.16], [-2.04, 3.52, 25.49], [-2.86, 5.99, 23.63], [-0.14, 5.48, 21.96], [8.37, 1.5, 33.75], [10.98, 0.99, 32.48], [3.18, 9.55, 30.43], [8.39, 1.51, 28.85], [11.0, 1.01, 27.16], [3.16, 9.54, 25.45], [8.39, 1.58, 23.63], [10.85, 0.89, 21.96], [5.76, 9.02, 33.75], [-3.79, 8.52, 32.48], [6.65, 6.53, 30.43], [5.78, 9.04, 28.85], [-3.78, 8.54, 27.16], [6.67, 6.55, 25.46], [5.8, 9.03, 23.58], [-3.74, 8.49, 22.33], [4.9, 4.51, 33.75], [7.5, 4.0, 32.48], [5.78, 2.02, 30.43], [4.91, 4.52, 28.85], [7.52, 4.02, 27.16], [5.8, 2.08, 25.49], [4.88, 4.51, 23.61], [7.46, 4.19, 21.96], [-2.06, 10.53, 33.75], [0.55, 10.02, 32.48], [-1.17, 8.04, 30.43], [4.04, 0.01, 28.85], [0.57, 10.04, 27.16], [-1.11, 7.99, 25.48], [4.05, 0.02, 23.65], [0.59, 10.09, 22.33], [1.42, 7.52, 33.75], [4.03, 7.01, 32.48], [2.31, 5.03, 30.43], [1.44, 7.53, 28.85], [4.04, 7.03, 27.16], [2.32, 5.01, 25.46], [1.45, 7.55, 23.59], [4.04, 7.02, 21.83]], "largest_force_eV_per_A": 0.035}, "run_times": ["structure search with the learned potential PET-MAD and D3 (137 atoms): 113 s on 16 vCPUs (Intel Xeon).", "r²SCAN+rVV10 relaxation of a slab in our DFT code, 5 runs (56 to 137 atoms): 62 to 342 s each on 16 vCPUs (AMD EPYC, Intel Xeon).", "r²SCAN+rVV10 single point of a slab in our DFT code, 2 runs (137 atoms): 184 to 310 s each on 60 vCPUs (AMD EPYC, Intel Xeon).", "r²SCAN+rVV10 single point of a slab in our DFT code, 3 runs (56 to 81 atoms): 81 to 220 s each on 16 vCPUs (AMD EPYC)."]}